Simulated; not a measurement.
{"formula": "TiW3", "space_group": "Fm-3m", "property": "vacancy", "of": {"defect": "Ti vacancy", "charge": 0}, "method": {"name": "r²SCAN supercell, relaxed in a fixed cell", "program": "dft", "known_error": "In 25 pure metals the vacancy's energy was 0.3 eV from the measured one on average and up to 1.1 eV off; no alloy or metallic compound was checked, and of magnetic compounds only two oxides, whose O vacancies were 0.3 and 0.9 eV too high."}, "notes": ["It is in a supercell of 64 atoms that repeats every 10.9 Å.", "The values leave out spin–orbit coupling."], "caution": "Some of these results are doubtful; see the notes after them.", "values": {"formation_energy_with_its_atom_put_in_its_element_eV": 3.76, "the_same_with_no_atom_moved_eV": 4.12, "element_as": "ω-Ti (space group P6/mmm, lower in r²SCAN than its usual form)", "change_of_net_moment_muB": 0.0}, "structure": {"cell": {"a": 6.32}, "sites": [["Ti", "4a", 0, 0, 0], ["W", "4b", 0.5, 0.5, 0.5], ["W", "8c", 0.25, 0.25, 0.25]], "relaxed_in": "r²SCAN", "starting_structure": "an ordered model of a disordered alloy, made by putting other elements into a structure from the Materials Project or the Crystallography Open Database and relaxing it with the learned potential PET-OMat"}, "ground_state": {"method": "r²SCAN", "program": "dft", "energy_above_hull_meV_per_atom": 35, "magnetic_order": "none"}, "notes_on_the_results": {"notes": ["Relaxing moves the nearest atoms: 14 W by 0.04 Å inwards on average.", "A learned potential (PET-OMat) gave DFT its first guess, and found no other low minimum by pushing the atoms around this vacancy.", "The crystal lies above a mixture that has elemental Ti, so Ti's chemical potential in it may be above the element's, which would raise the energy by as much.", "The remaining notes are on the crystal's structure and ground state.", "Another structure of this formula, one built by analogy with a form of TiMo₃, in space group Immm, lies 12 meV per atom below the crystal."]}, "run_times": {"this_property": ["The learned potential PET-OMat, relaxations of a supercell with a vacancy (63 atoms, 1 defect position): 28 s on 16 vCPUs (Intel Xeon).", "r²SCAN relaxation in a fixed cell, 2 runs (3×3×3 k-mesh): 24 s (64 atoms, 4 steps) and 29 s (63 atoms, 5 steps) on 16 vCPUs (AMD EPYC).", "r²SCAN single point, 4 runs (63 atoms): from 19 s (3×3×3 k-mesh) to 40 s (6×6×6 k-mesh) on 16 vCPUs (AMD EPYC), summing to 2.1 min.", "r²SCAN single point, 2 runs (4 atoms): 5 s (432 k-points) and 8 s (3,456 k-points) on 4 vCPUs (AMD EPYC).", "Together these used 56 vCPU-minutes.", "Its runs, timed or not, include those on the perfect crystal, but not any shared ones behind its element's energy."]}}